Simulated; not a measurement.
{"formula": "CrRu3", "space_group": "Pmm2", "property": "band gap", "method": {"name": "HSE06, without phonons or spin–orbit coupling", "program": "dft", "known_error": "In our tests HSE06 closed several narrow gaps, of up to 0.3 eV, and an optical one of 0.75 eV. A zero can also be false where the real crystal has a lower symmetry."}, "notes": ["The remaining notes are on the crystal's structure and ground state.", "r²SCAN puts the magnetic metals Cr, Fe and Co too low in energy beside many of their compounds, so one that has been made can seem unstable, most of all where that element is among its competing phases.", "r²SCAN can give a metal moments that are too large, or that the real one lacks, and can choose the wrong order."], "caution": "The crystal's structure or ground state is in some doubt; see the notes after the results.", "values": {"band_gap_eV": 0.0}, "structure": {"cell": {"a": 2.71, "b": 4.258, "c": 4.625}, "sites": [["Cr", "1a", 0, 0, 0], ["Ru", "1b", 0, 0.5, 0.3343], ["Ru", "1c", 0.5, 0, 0.4985], ["Ru", "1d", 0.5, 0.5, 0.8483]], "relaxed_in": "r²SCAN", "starting_structure": "a calculated one from the Alexandria database"}, "ground_state": {"method": "r²SCAN", "program": "dft", "energy_above_hull_meV_per_atom": 47, "band_gap_eV": 0.0, "magnetic_order": "antiferromagnetic"}, "notes_on_the_results": {"notes": ["The remaining notes are on the crystal's structure and ground state.", "Another structure of this formula, one built by analogy with a form of MnRu₃, in space group P6_3/mmc, lies 6 meV per atom below the crystal."]}, "run_times": {"this_property": ["HSE06 single point with band energies (8 atoms, 189 k-points, bands at 11 k-points, spin-polarised): 72 s on 16 vCPUs (Intel Xeon).", "HSE06 single point (8 atoms, 189 k-points, spin-polarised): 85 s on 16 vCPUs (Intel Xeon).", "Together these used 42 vCPU-minutes."]}}